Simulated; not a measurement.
{"formula": "WCrIr6", "space_group": "P4/mmm", "property": "electric field gradients and quadrupole couplings", "method": {"name": "r²SCAN", "program": "dft", "known_error": "These runs use the DFT code's usual PAW data, as the ground state did."}, "notes": ["The gradients are for atoms at rest. Vzz is the tensor's principal value of largest size. A coupling is the size of eQVzz/h, for the isotope's tabulated quadrupole moment Q (Stone, IAEA, INDC(NDS)-0833, 2021). A site's number counts its element's sites in the structure's order.", "Spin–orbit coupling is left out, which can move the gradients at and beside W and Ir. In our tests it moved some heavy elements' by next to nothing, and Bi's in Bi₂Se₃ by over half.", "We haven't compared a gradient at W with measurement, so the known error doesn't cover it.", "The gradients are those of the magnetic state, whose order, uneven filling of the orbitals or slight distortion can give a site a gradient or an asymmetry that the structure's symmetry forbids. Where it makes a site's atoms differ, the largest is given. An NQR line leaves out the hyperfine field of that order, which would split it.", "The remaining notes are on the crystal's structure and ground state.", "r²SCAN puts the magnetic metals Cr, Fe and Co too low in energy beside many of their compounds, so one that has been made can seem unstable, most of all where that element is among its competing phases.", "r²SCAN can give a metal moments that are too large, or that the real one lacks, and can choose the wrong order."], "caution": "Some of these results are doubtful; see the notes after them.", "structure": {"cell": {"a": 5.435, "c": 3.843}, "sites": [["W", "1a", 0, 0, 0], ["Cr", "1c", 0.5, 0.5, 0], ["Ir", "2f", 0, 0.5, 0], ["Ir", "4k", 0.2496, 0.2496, 0.5]], "relaxed_in": "r²SCAN", "starting_structure": "a calculated one from the Alexandria database"}, "values": {"sites": {"W": {"Vzz_1e21_V_per_m2": -1.56, "asymmetry": 0.0}, "Cr": {"Vzz_1e21_V_per_m2": -0.14, "asymmetry": 0.0, "isotope": "53Cr", "quadrupole_coupling_size_MHz": 0.494, "highest_NQR_line_MHz": 0.247}, "Ir1": {"Vzz_1e21_V_per_m2": 3.16, "asymmetry": 0.26, "Vzz_axis": "at right angles to c (towards a neighbouring Cr)", "isotope": "191Ir", "quadrupole_coupling_size_MHz": 62.3, "highest_NQR_line_MHz": 31.5}, "Ir2": {"Vzz_1e21_V_per_m2": -1.54, "asymmetry": 0.05, "Vzz_axis": "at right angles to c", "isotope": "191Ir", "quadrupole_coupling_size_MHz": 30.4, "highest_NQR_line_MHz": 15.2}}}, "ground_state": {"method": "r²SCAN", "program": "dft", "energy_above_hull_meV_per_atom": 2, "magnetic_order": "ferromagnetic"}, "notes_on_the_results": {"notes": ["At Ir1, a coarser mesh of k-points changes the gradient by 5%.", "By Löwdin's projections in the DFT code, Ir1's d orbitals hold 7.88 electrons, and dxy + dx²−y² − (dxz + dyz)/2 − dz² is −0.05, with z along the axis of Vzz; Ir2's d orbitals hold 7.88 electrons, and dxy + dx²−y² − (dxz + dyz)/2 − dz² is +0.03, with z along the axis of Vzz. These counts move charge from anions to cations, so they compare only between sites with like neighbours, and to about 0.03 electron. A positive imbalance makes Vzz more positive, but uneven p orbitals, which aren't counted, often outweigh it.", "The gradient at Ir1 and Ir2 is less sure than the known error says.", "At W and Cr, a coarser mesh of k-points may change the gradient by up to a quarter, or by 0.04 × 10²¹ V/m² where it is small."]}, "run_times": {"this_property": ["r²SCAN single point with electric field gradients (8 atoms, 3,388 k-points, spin-polarised): 36 s on 16 vCPUs (AMD EPYC).", "r²SCAN single point with electric field gradients on a coarser k-mesh as a check (8 atoms, 1,620 k-points, spin-polarised): 2.1 min on 4 vCPUs (Intel Xeon).", "r²SCAN single point (8 atoms, 784 k-points, spin-polarised): 61 s on 4 vCPUs (AMD EPYC).", "Together these used 22 vCPU-minutes."]}}